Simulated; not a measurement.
{"formula": "CsRb2SbBr6", "space_group": "P2_1/c", "property": "Mössbauer parameters", "of": {"nucleus": "121Sb"}, "method": {"name": "r²SCAN+rVV10", "program": "dft", "known_error": "In our tests its isomer shifts missed 16 measured ones by 0.5 mm/s on average, and its quadrupole couplings missed 83 measured ones of various elements, three of them Sb's, by 10% in the median."}, "notes": ["The parameters are for atoms at rest. Velocities are for the γ ray of 37.13 keV. The coupling is eQVzz, for the ground level's tabulated quadrupole moment Q of −543 mb (Stone, IAEA, INDC(NDS)-0833, 2021).", "The isomer shift is against InSb, from the density at the nucleus by a straight line that is fitted to the measured shifts of 16 sites. In our tests that line put InSb itself at +0.47 mm/s, and not at zero. How well it ranks similar crystals hasn't been tested.", "Spin–orbit coupling is left out, which can move the gradients at and beside Sb. In our tests it moved some heavy elements' by next to nothing, and Bi's in Bi₂Se₃ by over half.", "The remaining notes are on the crystal's structure and ground state.", "The gap of a halide in r²SCAN+rVV10 is typically 25 to 35% too narrow, by our tests.", "With spin–orbit coupling a gap in r²SCAN+rVV10 is usually too narrow, so it needn't be nearer the real one than the gap without."], "structure": {"cell": {"a": 7.943, "b": 8.88, "c": 14.301, "beta": 128.89}, "sites": [["Cs", "2a", 0, 0, 0], ["Rb", "4e", 0.2788, 0.0877, 0.7398], ["Sb", "2d", 0.5, 0, 0.5], ["Br", "4e", 0.1154, 0.0811, 0.2748], ["Br", "4e", 0.261, 0.6605, 0.0506], ["Br", "4e", 0.4543, 0.2359, 0.0933]], "relaxed_in": "r²SCAN+rVV10", "starting_structure": "a calculated one from the Alexandria database"}, "values": {"sites": {"Sb": {"isomer_shift_mm_per_s": -9.85, "quadrupole_coupling_mm_per_s": 0.99, "Vzz_1e21_V_per_m2": -2.26, "asymmetry": 0.54, "Vzz_axis": "towards a neighbouring Br"}}}, "ground_state": {"method": "r²SCAN+rVV10", "program": "dft", "energy_above_hull_meV_per_atom": 45, "magnetic_order": "none"}, "notes_on_the_results": {"notes": ["By Löwdin's projections, Sb's valence shell holds 1.96 s and 2.09 p electrons, of which the p orbital along the axis of Vzz holds 0.71 electrons, and the two across it 0.69 each on average. These counts move charge from anions to cations, so they compare only between sites with like neighbours, and to about 0.03 electron. In our tests an imbalance of under 0.2 electron followed the gradient poorly. In a few test crystals an s electron was worth about −19 mm/s of shift, and a p electron +1."]}, "run_times": {"this_property": ["r²SCAN+rVV10 single point with electric field gradients (20 atoms, 60 k-points): 30 s on 16 vCPUs (Intel Xeon).", "r²SCAN+rVV10 single point (20 atoms, 60 k-points): 35 s on 16 vCPUs (Intel Xeon).", "Together these used 17 vCPU-minutes."]}}